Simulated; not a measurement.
{"formula": "LaRuF6", "space_group": "Fm-3m", "property": "electronic permittivity and Born charges", "method": {"name": "HSE06 perturbation theory, with the ions held, on the structure from r²SCAN, in its magnetic order and averaged over that order's domains", "program": "dft", "known_error": "In our tests of HSE06 on 15 magnetic insulators, beside four in which it gave no value or didn't finish, the electronic permittivity was typically 6% from the measured one, and no crystal's mean error was much over 10%, except in two compounds of Eu, whose values were 20 and 51% too high, but no tested crystal had a moment on a 4d or 5d metal."}, "notes": ["The indices and the reflectance, at normal incidence, hold well below the gap and above the vibrations, and the polarisability is by Clausius and Mossotti's relation.", "Tensors have x along a and y in the plane of a and b, and a Born tensor is that of the atom at its site's listed position, with a row for each direction of the field.", "The structure's stability wasn't tested in HSE06.", "The remaining notes are on the crystal's structure and ground state.", "r²SCAN can choose the wrong magnetic order, or give one to a crystal that really has none."], "caution": "Some of these results are doubtful; see the notes after them.", "structure": {"cell": {"a": 8.636}, "sites": [["La", "4a", 0, 0, 0], ["Ru", "4b", 0.5, 0.5, 0.5], ["F", "24e", 0.2693, 0, 0]], "relaxed_in": "r²SCAN", "starting_structure": "a calculated one from the Alexandria database"}, "values": {"electronic_permittivity": 2.17, "refractive_index": 1.47, "principal_refractive_indices": [1.473, 1.473, 1.473], "birefringence": 0.0, "reflectance_below_the_gap": 0.037, "electronic_polarisability_Å3_per_formula_unit": 10.8, "electronic_permittivity_tensor": [[2.17, 0, 0], [0, 2.17, 0], [0, 0, 2.17]], "born_charges_e": [{"site": "La", "mean": 4.29}, {"site": "Ru", "mean": 3.24}, {"site": "F", "mean": -1.26, "tensor": [[-2.78, 0, 0], [0, -0.49, 0], [0, 0, -0.49]]}]}, "ground_state": {"method": "r²SCAN", "program": "dft", "energy_above_hull_meV_per_atom": 116, "magnetic_order": "antiferromagnetic"}, "notes_on_the_results": {"notes": ["Where the gap without exact exchange is narrow or closed, as it is here, HSE06's electronic permittivity can be far off.", "The remaining notes are on the crystal's structure and ground state.", "A distortion to a lower symmetry shifts atoms by up to 0.03 Å, which is averaged out in the structure that is given.", "Without a U, the gap in r²SCAN of a compound with moments on an open d shell can be several times too narrow.", "The ground state leaves out spin–orbit coupling, which is strong on Ru, and can change or remove the moments, and with them the order and any gap."]}, "run_times": {"this_property": ["HSE06 single point (16 atoms, 32 k-points, spin-polarised): 21 s on 16 vCPUs (AMD EPYC).", "HSE06 DFPT permittivity and Born charges with their ground state (16 atoms, 32 k-points, further k-points of its own for the field's response, spin-polarised): 7.0 min on 32 vCPUs (Intel Xeon).", "Together these used 3.9 vCPU-hours."]}}